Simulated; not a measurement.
{"material": "amorphous SiO₂/largely crystalline HfO₂ with an oxide layer of 75% Pb and 25% Ce", "family": "dipole layers between amorphous silica and largely crystalline hafnia", "design": {"dopant": "Pb", "codopant": "Ce", "share": 25}, "added_cations_1e14_per_cm2": {"Ce": 1.81, "Pb": 5.44}, "method": "Learned potentials made this structure. NEP89 quenched the two films, and PET-MAD relaxed them, and then, with every mass set to 25 u, melted the middle of the stack at 5000 K, held it at 3200 K for 4.5 ps, cooled it to 1400 K in 9 ps and then to 100 K, and relaxed it. r²SCAN at 500 eV (PAW, Γ point, dipole correction) then relaxed it for up to 12 steps, towards 0.12 eV/Å. Atoms tagged 0 stayed where the potentials put them, and those tagged 2 moved as one body. The undoped stacks' and crystalline oxides' values were calculated beforehand in the DFT code, with the same PAW files. A threshold shift is the vacuum step of a blank, which is the same stack with a layer of HfO₂, less this stack's.", "check_against_measurements": "This method missed its check: for six elements, differences between mean shifts were 0.32 V off, where 0.25 was allowed and predicting no change gives 0.44. That supports a large change's direction, and not its size. The other quantities are unchecked. No measured shift was compared for Ce. No measured shift was compared for Pb.", "limits": "There is no silicon channel, gate metal or fixed charge, and the layer was put at the interface by hand. The potentials have no explicit long-range electrostatics. PET-MAD's energies favour large dipoles more than r²SCAN's do, so it probably exaggerates differences between layers. The slab's free faces can set its gap. The melt's height is fixed by an assumed volume for each oxide, which the added thickness mostly repeats.", "note": "This is one small glass. Its step scatters from glass to glass by 0.6 to 1.2 V, depending on the layer, so only the mean of many is a prediction. A state's shares are as the DFT code divides it among the atoms, and another division would give other shares.", "zero_of_the_shifts": "The blank only adds HfO₂ to HfO₂, which should shift nothing, yet its vacuum step lies 0.26 ± 0.05 V from that of the stack with no layer, for an unknown cause. So the zero of these shifts is unsure by about that much, and those from the blank were mostly more negative than the measured ones.", "threshold_shift_of_all_cells_V": {"mean": -0.707, "standard_error": 0.065, "cells": 122, "mean_from_the_stack_with_no_layer": -0.448}, "r2SCAN": {"vacuum_step_hafnia_less_silica_eV": -1.057, "slab_gap_eV": 0.745, "highest_filled_state_shares": {"O": 0.82, "Si": 0.02, "Hf": 0.01, "Pb": 0.14, "Ce": 0.0}, "lowest_empty_state_shares": {"O": 0.04, "Si": 0.0, "Hf": 0.0, "Pb": 0.0, "Ce": 0.95}, "threshold_shift_V": 0.059, "largest_force_left_eV_per_angstrom": 0.06, "dopants": {"Ce": {"effective_coordination_number": 5.29, "oxygen_bond_angstrom": 2.239, "share_of_its_oxygens_on_Si": 0.27, "share_of_its_oxygens_on_Hf": 0.73}, "Pb": {"effective_coordination_number": 3.77, "oxygen_bond_angstrom": 2.376, "share_of_its_oxygens_on_Si": 0.48, "share_of_its_oxygens_on_Hf": 0.62}}, "Si_O_Si_bridges": 43, "oxygens_on_one_Si": 10, "O_O_bonds": 0}, "structure_from_the_learned_potentials": {"cell_angstrom": [10.5, 10.5, 30.0], "elements": "O O Si Si Si Si O Si O O O Si O O O O O O O O Si Si Si Si O O O O O O O Si O O O O O O Si O Si O O O Si Si Si Si O O Si Si Si O O O Si O O O O O O Si Si Si O O O O O O Hf O O O Hf O Hf O O Hf Hf O Hf O O O O Hf O Hf Hf O O O O O O O O O O O O O O O O Hf O O Hf Hf O Hf O O O O Hf Hf Hf O Hf Hf Hf Hf O O O O O O Hf O O O O Hf Hf O O Hf O Pb O Ce Ce O Pb Pb Pb O O O Pb O Pb O O O", "tags": "010000111110011101010010010000100010011011011011111011111011000100110000112111222221222122211122112221212111111212222112121212211211222112112121111111111111111111", "positions_angstrom": [[1.488, 1.186, 7.155], [3.389, 1.279, 10.201], [5.208, 3.607, 6.499], [2.001, 6.512, 8.72], [0.108, 1.765, 7.85], [2.524, 10.424, 6.929], [9.027, 2.618, 11.192], [8.452, 9.99, 15.091], [2.058, 3.454, 10.791], [5.838, 0.679, 12.709], [3.344, 5.049, 12.826], [10.142, 4.735, 8.15], [2.964, 9.984, 8.448], [10.144, 8.361, 9.952], [4.914, 9.753, 10.49], [7.957, 1.014, 15.406], [0.076, 7.246, 5.356], [1.418, 8.818, 12.018], [6.92, 10.474, 6.368], [5.976, 8.675, 12.775], [5.449, 0.636, 6.702], [6.545, 5.991, 6.641], [4.352, 5.889, 11.862], [3.738, 6.014, 6.364], [5.057, 3.62, 8.116], [6.773, 3.806, 10.028], [7.717, 6.801, 5.885], [5.443, 2.107, 6.022], [2.614, 6.814, 5.532], [1.752, 9.341, 5.998], [1.954, 7.117, 10.185], [5.653, 4.68, 9.179], [9.348, 0.839, 7.34], [1.266, 7.563, 7.724], [7.822, 8.444, 11.056], [9.539, 5.99, 7.329], [3.376, 6.123, 7.949], [3.673, 9.779, 12.883], [8.275, 3.956, 10.636], [9.103, 8.836, 6.471], [5.099, 9.888, 12.105], [0.238, 1.725, 9.403], [10.342, 3.314, 7.369], [3.189, 2.034, 12.761], [7.3, 5.577, 13.145], [9.23, 7.217, 6.285], [2.416, 1.998, 11.347], [7.559, 8.483, 12.649], [4.66, 5.33, 10.33], [9.184, 4.554, 9.453], [10.075, 1.419, 10.828], [4.172, 0.146, 9.327], [2.816, 8.424, 12.795], [7.237, 4.851, 14.563], [8.166, 4.86, 11.976], [7.307, 9.053, 15.778], [0.694, 7.725, 11.027], [7.96, 9.428, 8.565], [0.909, 1.281, 11.727], [9.132, 0.128, 10.684], [6.523, 4.466, 6.073], [3.907, 4.44, 5.936], [3.986, 0.092, 6.182], [8.754, 9.223, 9.995], [1.427, 7.761, 6.107], [8.323, 10.082, 7.138], [5.811, 5.89, 12.594], [3.762, 7.401, 11.944], [5.176, 6.732, 6.174], [1.083, 5.178, 8.76], [6.45, 5.825, 8.292], [5.37, 0.556, 8.321], [7.535, 1.319, 20.52], [3.692, 3.139, 19.328], [7.515, 4.21, 22.822], [1.792, 4.366, 16.959], [5.774, 9.378, 19.328], [0.85, 3.254, 19.68], [7.516, 7.991, 24.201], [0.52, 6.744, 22.619], [4.015, 4.216, 22.831], [5.766, 5.326, 23.105], [4.013, 7.994, 24.207], [5.792, 8.07, 20.845], [5.766, 0.082, 23.114], [0.515, 4.215, 22.831], [9.265, 1.445, 24.594], [6.347, 3.654, 17.31], [2.264, 1.45, 24.601], [4.015, 2.746, 24.225], [5.765, 1.447, 24.591], [0.524, 7.041, 20.413], [5.654, 4.272, 19.054], [9.46, 6.562, 16.014], [2.265, 9.142, 24.638], [2.265, 3.894, 24.644], [5.653, 5.523, 20.917], [7.524, 5.277, 19.167], [9.262, 3.89, 24.643], [0.518, 9.469, 22.821], [4.008, 1.497, 22.638], [7.284, 0.215, 18.907], [2.264, 6.7, 24.585], [4.068, 5.604, 18.787], [7.514, 1.492, 22.636], [0.546, 0.415, 18.861], [9.512, 3.526, 14.977], [4.246, 0.333, 18.928], [9.048, 3.854, 17.432], [7.594, 3.165, 15.731], [7.083, 7.936, 18.648], [4.003, 6.745, 22.621], [0.348, 1.499, 20.483], [0.517, 7.992, 24.206], [5.767, 9.138, 24.633], [2.265, 0.088, 23.119], [7.515, 9.465, 22.815], [2.296, 0.688, 20.891], [0.853, 8.159, 18.643], [4.013, 9.469, 22.821], [2.242, 4.522, 18.905], [0.515, 2.745, 24.226], [4.02, 6.901, 20.461], [9.266, 6.695, 24.573], [9.398, 4.345, 19.339], [9.265, 5.326, 23.105], [2.265, 5.332, 23.11], [4.18, 1.594, 20.47], [5.742, 0.233, 21.022], [5.768, 3.892, 24.644], [8.995, 2.657, 20.286], [4.128, 8.245, 18.831], [5.763, 6.698, 24.572], [0.517, 1.497, 22.639], [7.515, 2.743, 24.222], [2.289, 5.583, 20.817], [9.264, 0.271, 21.034], [9.264, 9.135, 24.631], [9.318, 5.57, 21.015], [7.508, 6.874, 20.457], [9.267, 0.082, 23.114], [2.295, 8.151, 20.746], [7.514, 6.739, 22.617], [10.421, 4.723, 16.185], [9.947, 9.468, 15.482], [0.92, 4.367, 12.453], [8.456, 9.58, 13.446], [0.011, 7.61, 14.366], [2.306, 9.559, 19.008], [9.224, 7.991, 20.313], [5.48, 0.476, 15.091], [5.215, 2.858, 12.609], [9.26, 9.333, 18.297], [0.394, 5.657, 18.872], [1.036, 5.694, 14.69], [2.384, 7.878, 14.251], [3.224, 5.739, 15.076], [6.019, 2.698, 20.28], [7.18, 6.917, 16.52], [7.995, 7.069, 13.371], [0.08, 6.688, 12.096], [5.86, 2.586, 14.784]]}, "structure_after_r2SCAN": {"cell_angstrom": [10.5, 10.5, 30.0], "elements": "O O Si Si Si Si O Si O O O Si O O O O O O O O Si Si Si Si O O O O O O O Si O O O O O O Si O Si O O O Si Si Si Si O O Si Si Si O O O Si O O O O O O Si Si Si O O O O O O Hf O O O Hf O Hf O O Hf Hf O Hf O O O O Hf O Hf Hf O O O O O O O O O O O O O O O O Hf O O Hf Hf O Hf O O O O Hf Hf Hf O Hf Hf Hf Hf O O O O O O Hf O O O O Hf Hf O O Hf O Pb O Ce Ce O Pb Pb Pb O O O Pb O Pb O O O", "tags": "010000111110011101010010010000100010011011011011111011111011000100110000112111222221222122211122112221212111111212222112121212211211222112112121111111111111111111", "positions_angstrom": [[1.488, 1.186, 7.155], [3.407, 1.256, 10.23], [5.208, 3.607, 6.499], [2.001, 6.512, 8.72], [0.108, 1.765, 7.85], [2.524, 10.424, 6.929], [9.025, 2.625, 11.192], [8.6, 9.999, 14.92], [2.081, 3.424, 10.799], [5.971, 0.683, 12.544], [3.409, 5.032, 12.791], [10.142, 4.735, 8.15], [2.964, 9.984, 8.448], [10.27, 8.51, 9.884], [4.927, 9.699, 10.434], [8.204, 1.038, 15.178], [0.076, 7.246, 5.356], [1.575, 8.922, 11.937], [6.92, 10.474, 6.368], [6.101, 8.68, 12.695], [5.449, 0.636, 6.702], [6.545, 5.991, 6.641], [4.395, 5.897, 11.842], [3.738, 6.014, 6.364], [5.057, 3.62, 8.116], [6.778, 3.795, 10.007], [7.717, 6.801, 5.885], [5.443, 2.107, 6.022], [2.614, 6.814, 5.532], [1.752, 9.341, 5.998], [1.996, 7.121, 10.182], [5.653, 4.68, 9.179], [9.348, 0.839, 7.34], [1.266, 7.563, 7.724], [7.943, 8.349, 10.977], [9.539, 5.99, 7.329], [3.376, 6.123, 7.949], [3.833, 9.796, 12.891], [8.28, 3.943, 10.596], [9.103, 8.836, 6.471], [5.211, 9.88, 12.025], [0.228, 1.718, 9.406], [10.342, 3.314, 7.369], [3.226, 2.002, 12.773], [7.362, 5.583, 13.048], [9.23, 7.217, 6.285], [2.427, 1.977, 11.377], [7.676, 8.452, 12.561], [4.663, 5.345, 10.306], [9.181, 4.539, 9.424], [10.073, 1.422, 10.836], [4.172, 0.146, 9.327], [2.917, 8.483, 12.783], [7.343, 4.799, 14.423], [8.24, 4.934, 11.866], [7.434, 9.092, 15.596], [0.783, 7.859, 10.979], [7.96, 9.428, 8.565], [0.902, 1.286, 11.745], [9.098, 0.154, 10.683], [6.523, 4.466, 6.073], [3.907, 4.44, 5.936], [3.986, 0.092, 6.182], [8.81, 9.246, 9.957], [1.427, 7.761, 6.107], [8.323, 10.082, 7.138], [5.872, 5.897, 12.529], [3.822, 7.413, 11.949], [5.176, 6.732, 6.174], [1.083, 5.178, 8.76], [6.45, 5.825, 8.292], [5.37, 0.556, 8.321], [7.703, 1.033, 20.159], [3.857, 2.863, 18.998], [7.684, 3.908, 22.453], [2.041, 4.21, 16.575], [5.936, 9.114, 18.982], [1.018, 2.974, 19.314], [7.685, 7.689, 23.832], [0.689, 6.442, 22.251], [4.184, 3.914, 22.463], [5.935, 5.024, 22.737], [4.183, 7.692, 23.838], [5.949, 7.79, 20.498], [5.935, -0.22, 22.745], [0.685, 3.913, 22.463], [9.434, 1.143, 24.225], [6.54, 3.385, 17.051], [2.434, 1.148, 24.232], [4.184, 2.444, 23.856], [5.935, 1.145, 24.223], [0.702, 6.744, 20.034], [5.819, 3.998, 18.755], [9.576, 6.536, 15.876], [2.435, 8.84, 24.269], [2.434, 3.592, 24.276], [5.811, 5.24, 20.572], [7.69, 5.005, 18.859], [9.431, 3.588, 24.274], [0.687, 9.167, 22.453], [4.177, 1.195, 22.27], [7.428, -0.044, 18.542], [2.433, 6.398, 24.216], [4.236, 5.333, 18.435], [7.683, 1.19, 22.267], [0.741, 0.144, 18.487], [9.732, 3.624, 14.646], [4.422, 0.07, 18.559], [9.211, 3.649, 17.087], [7.821, 3.075, 15.47], [7.273, 7.678, 18.338], [4.172, 6.443, 22.252], [0.523, 1.21, 20.115], [0.686, 7.69, 23.837], [5.937, 8.836, 24.264], [2.435, -0.214, 22.75], [7.685, 9.163, 22.446], [2.468, 0.383, 20.515], [1.037, 7.852, 18.268], [4.183, 9.167, 22.453], [2.424, 4.235, 18.564], [0.684, 2.443, 23.857], [4.194, 6.631, 20.101], [9.436, 6.393, 24.204], [9.553, 4.057, 19.009], [9.434, 5.024, 22.736], [2.434, 5.03, 22.741], [4.351, 1.307, 20.114], [5.904, -0.064, 20.659], [5.938, 3.59, 24.275], [9.168, 2.334, 19.865], [4.311, 7.967, 18.469], [5.933, 6.396, 24.203], [0.686, 1.195, 22.27], [7.684, 2.441, 23.853], [2.434, 5.293, 20.431], [9.436, -0.023, 20.656], [9.433, 8.833, 24.262], [9.521, 5.271, 20.652], [7.688, 6.606, 20.115], [9.436, -0.22, 22.746], [2.467, 7.87, 20.38], [7.683, 6.436, 22.249], [10.599, 4.7, 15.993], [10.087, 9.482, 15.354], [0.887, 4.428, 12.355], [8.635, 9.533, 13.299], [0.126, 7.633, 14.27], [2.486, 9.28, 18.645], [9.416, 7.695, 20.005], [5.537, 0.484, 14.966], [5.242, 2.841, 12.478], [9.454, 9.088, 18.002], [0.542, 5.355, 18.436], [1.173, 5.736, 14.533], [2.432, 7.977, 14.231], [3.354, 5.675, 15.027], [6.178, 2.406, 19.954], [7.256, 6.872, 16.196], [8.053, 7.057, 13.337], [0.088, 6.885, 12.054], [6.023, 2.525, 14.562]]}, "run_times": ["melt and quench of 2 cells with the learned potential PET-MAD, 64 runs (162 atoms): 2,190 to 7,304 s each on 4 vCPUs (AMD EPYC, Intel Xeon).", "r²SCAN relaxation, 128 runs (162 atoms): 320 to 14,587 s each on 16 vCPUs (AMD EPYC, Intel Xeon).", "HSE06 single point, 3 runs (162 atoms): 591 to 923 s each on 16 vCPUs (AMD EPYC)."]}